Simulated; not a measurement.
{"material": "amorphous SiO₂/largely crystalline HfO₂ with an oxide layer of 50% In and 50% Sc", "family": "dipole layers between amorphous silica and largely crystalline hafnia", "design": {"dopant": "In", "codopant": "Sc", "share": 50}, "added_cations_1e14_per_cm2": {"In": 3.63, "Sc": 3.63}, "method": "Learned potentials made this structure. NEP89 quenched the two films, and PET-MAD relaxed them, and then, with every mass set to 25 u, melted the middle of the stack at 5000 K, held it at 3200 K for 4.5 ps, cooled it to 1400 K in 9 ps and then to 100 K, and relaxed it. r²SCAN at 500 eV (PAW, Γ point, dipole correction) then relaxed it for up to 12 steps, towards 0.12 eV/Å. Atoms tagged 0 stayed where the potentials put them, and those tagged 2 moved as one body. The undoped stacks' and crystalline oxides' values were calculated beforehand in the DFT code, with the same PAW files. A threshold shift is the vacuum step of a blank, which is the same stack with a layer of HfO₂, less this stack's.", "check_against_measurements": "This method missed its check: for six elements, differences between mean shifts were 0.32 V off, where 0.25 was allowed and predicting no change gives 0.44. That supports a large change's direction, and not its size. The other quantities are unchecked. No measured shift was compared for In. Measured with Sc alone, in other stacks: −0.05 V for a whole film of its oxide, with fixed charge taken out (Adachi et al., ECS Transactions 11(4), 157, 2007).", "limits": "There is no silicon channel, gate metal or fixed charge, and the layer was put at the interface by hand. The potentials have no explicit long-range electrostatics. PET-MAD's energies favour large dipoles more than r²SCAN's do, so it probably exaggerates differences between layers. The slab's free faces can set its gap. The melt's height is fixed by an assumed volume for each oxide, which the added thickness mostly repeats.", "note": "This is one small glass. Its step scatters from glass to glass by 0.6 to 1.2 V, depending on the layer, so only the mean of many is a prediction. A state's shares are as the DFT code divides it among the atoms, and another division would give other shares.", "zero_of_the_shifts": "The blank only adds HfO₂ to HfO₂, which should shift nothing, yet its vacuum step lies 0.26 ± 0.05 V from that of the stack with no layer, for an unknown cause. So the zero of these shifts is unsure by about that much, and those from the blank were mostly more negative than the measured ones. This layer's mean shift is negative from the blank and positive from the stack with no layer, so the calculation doesn't show which way it moves a threshold.", "threshold_shift_of_all_cells_V": {"mean": -0.08, "standard_error": 0.066, "cells": 127, "mean_from_the_stack_with_no_layer": 0.192}, "r2SCAN": {"vacuum_step_hafnia_less_silica_eV": -2.939, "slab_gap_eV": 3.156, "highest_filled_state_shares": {"O": 0.94, "Si": 0.03, "Hf": 0.01, "Sc": 0.02, "In": 0.01}, "lowest_empty_state_shares": {"O": 0.39, "Si": 0.0, "Hf": 0.6, "Sc": 0.0, "In": 0.0}, "threshold_shift_V": 1.321, "largest_force_left_eV_per_angstrom": 0.093, "dopants": {"In": {"effective_coordination_number": 4.78, "oxygen_bond_angstrom": 2.115, "share_of_its_oxygens_on_Si": 0.4, "share_of_its_oxygens_on_Hf": 0.65}, "Sc": {"effective_coordination_number": 5.09, "oxygen_bond_angstrom": 2.061, "share_of_its_oxygens_on_Si": 0.44, "share_of_its_oxygens_on_Hf": 0.5}}, "Si_O_Si_bridges": 40, "oxygens_on_one_Si": 17, "O_O_bonds": 0}, "structure_from_the_learned_potentials": {"cell_angstrom": [10.5, 10.5, 29.0], "elements": "O O O O O O Si Si O Si Si O Si Si O O O Si O O O O O Si O Si O O O O O O Si O O Si Si Si O Si O O O O Si O O O Si O O Si Si Si O Si O O O Si O Si O O O Si O O O Si O O O Hf O Hf O O Hf O O O O O Hf Hf O O O O O O Hf O Hf O O O O Hf O O O O O O Hf Hf Hf Hf O O Hf O O O Hf Hf O O O Hf O O O Hf Hf Hf O Hf O O O Hf Hf O O Hf O O O O O Hf O Sc O O In O O Sc O O Sc In In O Sc O In O O O", "tags": "01001011010111000000111110000110010111011001010100001110001000111111111121122112221212221211211211112221111212112222212221212222212112111211211111111111111111111111", "positions_angstrom": [[6.141, 8.973, 7.46], [10.457, 3.786, 12.164], [9.391, 1.949, 9.219], [10.166, 5.298, 6.413], [0.977, 7.799, 10.027], [6.963, 2.756, 8.572], [8.346, 3.203, 9.341], [0.55, 3.902, 18.831], [1.742, 6.793, 5.641], [4.351, 8.834, 10.695], [8.683, 5.002, 7.02], [8.937, 0.141, 11.33], [8.853, 3.691, 12.346], [10.455, 2.964, 16.015], [5.403, 3.307, 6.614], [3.148, 7.397, 7.818], [1.824, 9.548, 8.143], [3.17, 6.574, 6.414], [3.683, 3.306, 8.592], [4.172, 9.455, 9.209], [5.113, 10.111, 11.424], [0.314, 0.694, 13.081], [9.244, 6.834, 10.955], [3.612, 3.44, 10.28], [5.025, 7.371, 10.364], [0.199, 6.823, 6.164], [8.494, 9.266, 6.736], [4.538, 7.1, 5.685], [6.724, 8.22, 5.164], [4.018, 2.059, 11.062], [3.472, 0.496, 13.353], [7.877, 6.436, 6.798], [0.592, 8.653, 8.73], [2.128, 3.912, 10.785], [10.077, 9.801, 9.213], [9.033, 0.4, 9.72], [0.209, 7.367, 11.365], [4.575, 0.974, 12.169], [7.638, 0.006, 8.974], [7.881, 6.369, 11.7], [5.713, 1.532, 13.158], [3.407, 5.007, 6.665], [8.854, 4.558, 8.593], [1.07, 6.168, 12.02], [5.357, 8.448, 6.103], [8.254, 5.178, 12.776], [4.016, 9.436, 6.445], [5.305, 0.238, 18.031], [8.147, 7.855, 5.954], [7.968, 3.675, 6.334], [6.979, 1.038, 6.626], [7.304, 10.127, 7.447], [2.506, 5.487, 14.614], [5.429, 5.841, 10.051], [8.708, 9.74, 13.949], [4.506, 4.257, 7.581], [0.11, 7.644, 7.566], [5.345, 5.358, 8.494], [1.872, 9.231, 14.638], [3.329, 9.028, 7.893], [9.567, 7.525, 5.186], [6.842, 2.643, 6.962], [8.155, 3.394, 10.908], [10.473, 8.606, 12.439], [2.275, 4.394, 13.416], [9.716, 10.129, 12.673], [4.569, 4.67, 10.787], [8.403, 5.646, 17.779], [6.959, 5.766, 10.529], [1.364, 4.553, 12.071], [7.105, 3.926, 16.106], [3.153, 8.506, 11.708], [10.413, 3.648, 23.834], [3.451, 9.626, 17.804], [1.284, 5.279, 18.192], [10.411, 10.338, 22.308], [5.161, 9.22, 22.021], [6.861, 5.263, 20.149], [5.255, 6.676, 19.693], [5.16, 6.498, 21.822], [5.162, 3.968, 22.012], [6.909, 3.649, 23.831], [10.346, 2.582, 19.837], [8.661, 9.224, 22.016], [5.304, 1.447, 19.616], [6.911, 5.087, 22.302], [10.414, 6.454, 23.774], [10.409, 1.205, 23.785], [4.7, 2.91, 18.361], [1.66, 9.218, 22.017], [4.79, 2.608, 15.374], [3.434, 5.817, 20.142], [1.66, 7.746, 23.406], [9.946, 1.452, 15.791], [3.438, 2.884, 16.678], [8.662, 3.973, 22.02], [1.573, 2.721, 15.708], [3.912, 8.378, 16.462], [6.925, 0.94, 15.575], [6.768, 9.328, 18.341], [5.169, 1.247, 21.824], [8.661, 6.501, 21.819], [3.408, 8.894, 23.836], [3.319, 0.715, 16.319], [4.853, 8.482, 18.99], [3.463, 0.492, 20.053], [7.166, 8.212, 14.352], [1.661, 2.499, 23.41], [8.397, 5.465, 15.76], [5.16, 7.748, 23.408], [1.548, 0.187, 18.125], [10.14, 3.371, 17.572], [10.413, 5.085, 22.302], [3.412, 6.452, 23.778], [1.666, 6.496, 21.82], [10.409, 8.896, 23.833], [3.411, 10.333, 22.308], [0.119, 9.276, 18.401], [6.91, 6.455, 23.777], [6.911, 8.897, 23.834], [8.662, 1.253, 21.825], [1.582, 1.328, 19.741], [1.663, 3.966, 22.016], [10.179, 7.628, 19.504], [3.412, 3.646, 23.833], [3.412, 5.084, 22.303], [8.66, 7.751, 23.404], [5.163, 2.501, 23.407], [3.414, 1.204, 23.777], [8.705, 1.35, 19.736], [1.657, 1.246, 21.827], [6.906, 0.118, 20.17], [7.251, 8.908, 16.496], [6.911, 10.339, 22.309], [8.631, 6.32, 19.617], [10.172, 9.052, 16.546], [3.327, 4.824, 15.914], [8.662, 2.5, 23.411], [5.371, 9.128, 14.264], [5.339, 5.807, 17.918], [6.916, 1.206, 23.785], [2.002, 3.007, 18.778], [10.427, 0.02, 20.186], [1.595, 6.558, 19.596], [3.602, 6.637, 14.178], [3.481, 8.628, 13.616], [10.404, 5.052, 20.111], [2.01, 8.268, 18.645], [4.71, 6.527, 16.044], [1.171, 6.17, 15.128], [7.2, 7.578, 12.489], [8.638, 10.498, 15.943], [8.353, 2.648, 13.41], [7.244, 7.758, 19.501], [4.993, 0.534, 15.008], [1.658, 0.805, 14.601], [6.551, 4.108, 18.072], [6.579, 6.444, 15.191], [6.794, 2.62, 14.555], [9.776, 4.154, 15.187], [0.312, 7.967, 14.831], [8.948, 7.154, 14.832], [8.669, 10.454, 18.238], [7.166, 2.531, 19.3]]}, "structure_after_r2SCAN": {"cell_angstrom": [10.5, 10.5, 29.0], "elements": "O O O O O O Si Si O Si Si O Si Si O O O Si O O O O O Si O Si O O O O O O Si O O Si Si Si O Si O O O O Si O O O Si O O Si Si Si O Si O O O Si O Si O O O Si O O O Si O O O Hf O Hf O O Hf O O O O O Hf Hf O O O O O O Hf O Hf O O O O Hf O O O O O O Hf Hf Hf Hf O O Hf O O O Hf Hf O O O Hf O O O Hf Hf Hf O Hf O O O Hf Hf O O Hf O O O O O Hf O Sc O O In O O Sc O O Sc In In O Sc O In O O O", "tags": "01001011010111000000111110000110010111011001010100001110001000111111111121122112221212221211211211112221111212112222212221212222212112111211211111111111111111111111", "positions_angstrom": [[6.141, 8.973, 7.46], [10.486, 3.822, 12.094], [9.391, 1.949, 9.219], [10.166, 5.298, 6.413], [1.003, 7.784, 10.002], [6.963, 2.756, 8.572], [8.347, 3.202, 9.328], [0.653, 3.961, 18.668], [1.742, 6.793, 5.641], [4.354, 8.812, 10.671], [8.683, 5.002, 7.02], [8.94, 0.168, 11.304], [8.896, 3.683, 12.307], [10.556, 3.008, 15.877], [5.403, 3.307, 6.614], [3.148, 7.397, 7.818], [1.824, 9.548, 8.143], [3.17, 6.574, 6.414], [3.683, 3.306, 8.592], [4.172, 9.455, 9.209], [5.13, 10.07, 11.416], [0.41, 0.686, 12.985], [9.295, 6.762, 10.933], [3.629, 3.432, 10.26], [5.011, 7.342, 10.377], [0.199, 6.823, 6.164], [8.494, 9.266, 6.736], [4.538, 7.1, 5.685], [6.724, 8.22, 5.164], [4.02, 2.033, 11.014], [3.537, 0.517, 13.316], [7.877, 6.436, 6.798], [0.592, 8.653, 8.73], [2.156, 3.929, 10.755], [10.077, 9.801, 9.213], [9.035, 0.405, 9.699], [0.236, 7.356, 11.332], [4.613, 0.965, 12.105], [7.638, 0.006, 8.974], [7.913, 6.346, 11.665], [5.779, 1.535, 13.053], [3.407, 5.007, 6.665], [8.854, 4.558, 8.593], [1.12, 6.193, 12.017], [5.357, 8.448, 6.103], [8.254, 5.157, 12.776], [4.016, 9.436, 6.445], [5.415, 0.305, 17.876], [8.147, 7.855, 5.954], [7.968, 3.675, 6.334], [6.979, 1.038, 6.626], [7.304, 10.127, 7.447], [2.561, 5.538, 14.541], [5.438, 5.823, 10.048], [8.76, 9.795, 13.868], [4.506, 4.257, 7.581], [0.11, 7.644, 7.566], [5.345, 5.358, 8.494], [1.956, 9.266, 14.597], [3.329, 9.028, 7.893], [9.567, 7.525, 5.186], [6.842, 2.643, 6.962], [8.152, 3.405, 10.896], [10.485, 8.613, 12.379], [2.308, 4.419, 13.375], [9.771, 10.158, 12.601], [4.605, 4.635, 10.791], [8.514, 5.713, 17.586], [6.969, 5.752, 10.516], [1.398, 4.578, 12.032], [7.206, 3.973, 15.921], [3.126, 8.529, 11.66], [10.529, 3.752, 23.659], [3.546, 9.677, 17.677], [1.392, 5.331, 18.027], [10.528, 10.443, 22.134], [5.278, 9.324, 21.846], [6.978, 5.332, 19.992], [5.365, 6.742, 19.519], [5.277, 6.602, 21.647], [5.278, 4.073, 21.837], [7.026, 3.753, 23.656], [10.475, 2.659, 19.696], [8.778, 9.328, 21.841], [5.418, 1.515, 19.438], [7.028, 5.191, 22.127], [10.53, 6.559, 23.599], [10.526, 1.309, 23.611], [4.805, 2.989, 18.229], [1.777, 9.323, 21.842], [4.876, 2.65, 15.266], [3.541, 5.878, 19.98], [1.777, 7.85, 23.231], [10.086, 1.478, 15.679], [3.521, 2.95, 16.557], [8.779, 4.078, 21.845], [1.672, 2.779, 15.592], [4.046, 8.45, 16.343], [7.009, 1.013, 15.48], [6.874, 9.394, 18.201], [5.285, 1.352, 21.65], [8.778, 6.605, 21.644], [3.525, 8.999, 23.661], [3.407, 0.774, 16.228], [4.955, 8.558, 18.878], [3.573, 0.557, 19.889], [7.241, 8.271, 14.24], [1.778, 2.604, 23.236], [8.5, 5.5, 15.552], [5.277, 7.852, 23.234], [1.627, 0.242, 17.966], [10.215, 3.424, 17.432], [10.53, 5.189, 22.128], [3.528, 6.556, 23.603], [1.782, 6.6, 21.645], [10.526, 9.0, 23.658], [3.528, 10.437, 22.133], [0.2, 9.334, 18.24], [7.027, 6.559, 23.602], [7.028, 9.001, 23.66], [8.779, 1.357, 21.65], [1.69, 1.383, 19.563], [1.78, 4.07, 21.841], [10.282, 7.682, 19.337], [3.529, 3.75, 23.658], [3.529, 5.189, 22.128], [8.777, 7.855, 23.229], [5.279, 2.605, 23.232], [3.53, 1.308, 23.602], [8.82, 1.438, 19.558], [1.774, 1.35, 21.653], [7.03, 0.214, 20.012], [7.339, 8.968, 16.374], [7.028, 10.443, 22.135], [8.737, 6.377, 19.421], [10.237, 9.09, 16.404], [3.422, 4.874, 15.812], [8.778, 2.605, 23.236], [5.454, 9.173, 14.179], [5.444, 5.874, 17.76], [7.032, 1.31, 23.61], [2.108, 3.058, 18.593], [10.53, 0.104, 20.026], [1.702, 6.619, 19.416], [3.648, 6.684, 14.067], [3.553, 8.696, 13.541], [10.515, 5.12, 19.942], [2.1, 8.328, 18.482], [4.803, 6.591, 15.889], [1.253, 6.222, 15.121], [7.256, 7.597, 12.402], [8.718, 10.574, 15.814], [8.46, 2.602, 13.36], [7.349, 7.811, 19.332], [5.084, 0.569, 14.938], [1.717, 0.828, 14.542], [6.646, 4.168, 17.871], [6.667, 6.497, 15.061], [6.831, 2.661, 14.403], [9.894, 4.184, 15.026], [0.393, 8.002, 14.695], [9.036, 7.202, 14.68], [8.774, 10.522, 18.088], [7.286, 2.606, 19.107]]}, "run_times": ["melt and quench of 2 cells with the learned potential PET-MAD, 64 runs (164 atoms): 2,557 to 7,213 s each on 4 vCPUs (AMD EPYC, Intel Xeon).", "r²SCAN relaxation, 128 runs (164 atoms): 101 to 719 s each on 16 vCPUs (AMD EPYC, Intel Xeon).", "HSE06 single point, 4 runs (164 atoms): 594 to 761 s each on 16 vCPUs (AMD EPYC, Intel Xeon)."]}